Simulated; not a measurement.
{"formula": "C3H8N10O", "space_group": "P-1", "property": "effective masses", "method": {"name": "r²SCAN+rVV10 without spin–orbit coupling or phonons, as the bare bands' conductivity masses, averaged over each edge's carriers at 300 K", "program": "The DFT code and BoltzTraP2 26.3.1"}, "notes": ["A carrier's mass is the harmonic mean over directions.", "The distance to the next band is the least at one k-point, among the states within 0.1 eV of the edge.", "A density-of-states mass gives the effective density of states at 300 K, and can lie under the conductivity mass where a band isn't parabolic.", "Coordinates of k are in the reciprocal axes of the conventional cell.", "The remaining notes are on the crystal's structure and ground state.", "In a crystal of molecules, the gap in r²SCAN+rVV10 was typically 35 to 45% narrower than by G₀W₀ in our tests."], "structure": {"cell": {"a": 5.983, "b": 6.815, "c": 10.613, "alpha": 78.38, "beta": 89.49, "gamma": 65.55}, "sites": [["C", "2i", 0.0496, 0.2529, -0.0008], ["C", "2i", 0.2233, 0.7092, 0.1526], ["C", "2i", 0.4245, 0.8085, 0.6437], ["H", "2i", 0.094, 0.4346, 0.7121], ["H", "2i", 0.1255, 0.9533, 0.4055], ["H", "2i", 0.1326, 0.722, 0.4949], ["H", "2i", 0.1902, 0.7836, 0.8537], ["H", "2i", 0.2327, 0.1635, 0.7406], ["H", "2i", 0.2641, 0.2268, 0.1566], ["H", "2i", 0.3011, 0.6936, 0.2478], ["H", "2i", 0.3891, 0.2492, 0.0045], ["O", "2i", 0.2343, 0.8738, 0.7044], ["N", "2i", 0.0074, 0.2808, 0.8695], ["N", "2i", 0.1532, 0.7539, 0.9504], ["N", "2i", 0.1793, 0.296, 0.783], ["N", "2i", 0.2071, 0.2957, 0.4218], ["N", "2i", 0.2496, 0.2374, 0.0582], ["N", "2i", 0.2357, 0.7901, 0.4411], ["N", "2i", 0.3238, 0.7296, 0.0451], ["N", "2i", 0.3416, 0.2951, 0.5163], ["N", "2i", 0.3411, 0.2344, 0.3214], ["N", "2i", 0.4282, 0.7697, 0.5215]], "relaxed_in": "r²SCAN+rVV10", "starting_structure": "a measured one from the Crystallography Open Database"}, "values": {"electron_mass_mₑ": 11, "electron_masses_by_direction_mₑ": {"at 13° from the normal to the bc plane": 8.4, "at 16° from b": 11, "at 11° from the normal to the ab plane": 17}, "electron_density_of_states_mass_mₑ": 7.5, "effective_density_of_conduction_states_at_300_K_per_cm3": 5.1e+20, "conduction_bottom_at": "zone-boundary point k = (0, 0.5, 0.5)", "distance_to_the_next_conduction_band_eV": 0.12, "hole_mass_mₑ": 5.0, "hole_masses_by_direction_mₑ": {"at 13° from [011]": 3.2, "at 25° from [11−1]": 5.0, "at 13° from the normal to the bc plane": 11}, "hole_density_of_states_mass_mₑ": 6.1, "effective_density_of_valence_states_at_300_K_per_cm3": 3.8e+20, "valence_top_at": "near k = (0.2, 0.53, 0.56)", "distance_to_the_next_valence_band_eV": 0.02}, "ground_state": {"method": "r²SCAN+rVV10", "program": "dft", "energy_above_hull_meV_per_atom": 272, "magnetic_order": "none"}, "notes_on_the_results": {"notes": ["The remaining notes are on the crystal's structure and ground state.", "Its volume ends 6% smaller than in the measured structure from which it began. The calculation leaves out thermal and zero-point expansion."], "on_the_method": {"known_error": "We have no test on crystals of molecules or on bands as narrow as its electrons' and holes', whose masses depend strongly on the functional, and whose real carriers often hop as small polarons."}}, "run_times": {"this_property": ["r²SCAN+rVV10 single point with band energies, 6 runs (44 atoms, 30 k-points): from 8 s (bands at 1 k-point) to 78 s (bands at 320 k-points) on 16 vCPUs (Intel Xeon), summing to 3.9 min.", "BoltzTraP2, band interpolation and Boltzmann transport (44 atoms, 8 bands, 345 irreducible k-points): 8 s on 4 vCPUs (AMD EPYC).", "Together these used 63 vCPU-minutes."]}}